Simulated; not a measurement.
{"formula": "BaAg2Te2", "space_group": "I4/mmm", "property": "band gap", "method": {"name": "HSE06, without phonons or spin–orbit coupling, but for the values that name the coupling", "program": "dft", "known_error": "In our tests on 80 compounds of Cu or Ag, HSE06 missed the measured gap by 0.35 eV on average, and was usually too narrow."}, "notes": ["The change that spin–orbit coupling makes to the gap is from HSE06 made self-consistent with it."], "caution": "The crystal's structure or ground state is in some doubt; see the notes after the results.", "structure": {"cell": {"a": 4.38, "c": 15.012}, "sites": [["Ag", "4d", 0, 0.5, 0.25], ["Ba", "2a", 0, 0, 0], ["Te", "4e", 0, 0, 0.3756]], "relaxed_in": "r²SCAN+rVV10", "starting_structure": "a calculated one from the Alexandria database"}, "values": {"band_gap_eV": 1.48, "gap_type": "direct", "valence_top_at": "Γ", "conduction_bottom_at": "Γ", "least_direct_gap_eV": 1.48, "band_gap_with_spin_orbit_eV": 1.26, "least_direct_gap_with_spin_orbit_eV": 1.26}, "ground_state": {"method": "r²SCAN+rVV10", "program": "dft", "energy_above_hull_meV_per_atom": 29, "band_gap_eV": 1.13, "band_gap_with_spin_orbit_eV": 0.94, "magnetic_order": "none"}, "notes_on_the_results": {"notes": ["The remaining notes are on the crystal's structure and ground state.", "The crystal lies 29 meV per atom above another structure of this formula, one from the Materials Project in space group Pnma."]}, "run_times": {"this_property": ["HSE06 single point with band energies (5 atoms, 147 k-points, bands at 7 k-points): 16 s on 16 vCPUs (AMD EPYC).", "HSE06 single point (5 atoms, 32 k-points): 9 s on 16 vCPUs (AMD EPYC).", "HSE06+SOC single point (5 atoms, 32 k-points): 25 s on 16 vCPUs (AMD EPYC).", "Together these used 13 vCPU-minutes."]}}